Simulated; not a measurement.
{"formula": "K2Mn(SeO3)2", "space_group": "R-3m", "property": "refractive index and optical absorption", "method": {"name": "r²SCAN+U by independent particles, moved to HSE06's gap, without excitons, local fields, phonons or spin–orbit coupling", "program": "dft", "known_error": "We have no test on magnets, and in our tests on 54 other crystals with direct gaps over 1.2 eV, it missed the refractive index measured below the gap by 3% on average."}, "notes": ["In a magnet one shift for all transitions is crude, and those within an ion's own shell, which colour many such crystals, are missing.", "The onsets share the error of HSE06's gap. We have no test on such salts of divalent manganese, and in our tests on ten ionic halides without moments, to which it gave 4 to 6 eV, HSE06 was 1.1 to 2.6 eV narrower than the measured band gap.", "The remaining notes are on the crystal's structure and ground state.", "In our tests on oxides of divalent Mn or Ni, the gap in r²SCAN with a U was mostly too narrow, by up to 1.8 eV.", "r²SCAN+U can choose the wrong magnetic order, or give one to a crystal that really has none."], "caution": "Some of these results are doubtful; see the notes after them.", "values": {"refractive_index_at_long_wavelengths": 1.77, "electronic_permittivity": 3.14, "refractive_index_at_589_nm": 1.8, "refractive_index_at_589_nm_by_polarisation": {"across c": 1.86, "along c": 1.68}, "birefringence_at_long_wavelengths": 0.161, "birefringence_at_589_nm": 0.175, "abbe_number": 40, "onset_of_direct_absorption_at_1_per_μm_eV": 5.04, "onset_above_band_gap_eV": 0.27, "onset_of_direct_absorption_at_10_per_μm_eV": 6.09, "direct_absorption_at_589_nm_per_μm": 0, "efficiency_of_an_ideal_solar_cell_0.5_μm_thick_by_direct_absorption_percent": 0.0}, "structure": {"cell": {"a": 5.619, "c": 18.651}, "sites": [["K", "6c", 0, 0, 0.1951], ["Mn", "3a", 0, 0, 0], ["Se", "6c", 0, 0, 0.3721], ["O", "18h", 0.1588, 0.8412, 0.59]], "relaxed_in": "r²SCAN+U (U = 1.7 eV on Mn)", "starting_structure": "a measured one from the Crystallography Open Database"}, "ground_state": {"method": "r²SCAN+U", "program": "dft", "energy_above_hull_meV_per_atom": 0, "magnetic_order": "antiferromagnetic"}, "notes_on_the_results": {"notes": ["Every transition is moved up by 1.02 eV, which makes the least direct gap 4.95 eV, as in HSE06. The band gap in HSE06 is 4.77 eV, and without phonons nothing is absorbed between the two.", "The transition across r²SCAN+U's least direct gap is forbidden or nearly so: its Kane energy 2|p|²/m is under 0.01 eV. The first transition at that point whose mean Kane energy is 1 eV or more lies 1.46 eV higher.", "Some polarisation reaches 1 per μm at 5.02 eV, and at 5.22 eV all of them do, a spread of 0.20 eV. By axis, it is first reached at 5.03 eV across c and 5.06 eV along c.", "Up to 12 eV, the mean ε₂, smoothed, has peaks of 3.5 at 6.9 eV, 3.0 at 7.7 eV, 4.2 at 8.9 eV and 3.8 at 11.0 eV.", "The order of its spins splits polarisations that the given structure makes alike, so the spread of the onsets is unsure, and the birefringence may owe something to that order."]}, "run_times": {"this_property": ["HSE06 single point with band energies (22 atoms, 18 k-points, bands at 11 k-points, spin-polarised): 71 s on 16 vCPUs (AMD EPYC).", "r²SCAN+U single point with independent-particle optics, 2 runs (22 atoms, 144 k-points, spin-polarised): 70 s (1 k-point for the optics, 50 empty bands) and 33 min (81 empty bands) on 16 vCPUs (AMD EPYC).", "Together these used 9.3 vCPU-hours."]}}